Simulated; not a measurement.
{"formula": "Na3V(BO3)(PO4)", "space_group": "P2_1/m", "property": "refractive index and optical absorption", "method": {"name": "r²SCAN+U by independent particles, moved to HSE06's gap, without excitons, local fields, phonons or spin–orbit coupling", "program": "dft", "known_error": "We have no test on magnets, and in our tests on 54 other crystals with direct gaps over 1.2 eV, it missed the refractive index measured below the gap by 3% on average."}, "notes": ["In a magnet one shift for all transitions is crude, and those within an ion's own shell, which colour many such crystals, are missing.", "The onsets share the error of HSE06's gap. In our tests on seven magnetic oxides of Ti or V, HSE06's gap was 0.9 to 2.2 eV wider than the measured one.", "Coordinates of k are in the reciprocal axes of the conventional cell.", "The remaining notes are on the crystal's structure and ground state.", "In our tests on oxides, the gap in r²SCAN with a U missed measured ones by 0.5 eV on average, and was about as often too wide as too narrow.", "r²SCAN+U can choose the wrong magnetic order, or give one to a crystal that really has none."], "caution": "Some of these results are doubtful; see the notes after them.", "structure": {"cell": {"a": 5.227, "b": 6.496, "c": 8.885, "beta": 91.22}, "sites": [["Na", "2e", 0.2364, 0.25, 0.0738], ["Na", "4f", 0.25, 0.5032, 0.7467], ["V", "2e", 0.7799, 0.25, 0.6661], ["B", "2e", 0.7282, 0.25, 0.9347], ["P", "2e", 0.2811, 0.25, 0.4209], ["O", "2e", 0.128, 0.25, 0.5663], ["O", "2e", 0.5307, 0.25, 0.8228], ["O", "2e", 0.57, 0.25, 0.4578], ["O", "2e", 0.6848, 0.25, 0.0823], ["O", "2e", 0.9663, 0.25, 0.8687], ["O", "4f", 0.2083, 0.0616, 0.3227]], "relaxed_in": "r²SCAN+U (U = 1 eV on V)", "starting_structure": "a calculated one from the Materials Project"}, "values": {"refractive_index_at_long_wavelengths": 1.63, "electronic_permittivity": 2.66, "refractive_index_at_589_nm": 1.65, "refractive_index_at_589_nm_by_polarisation": {"at 28° from a": 1.62, "along b": 1.62, "at 27° from c": 1.71}, "birefringence_at_long_wavelengths": 0.081, "birefringence_at_589_nm": 0.091, "abbe_number": 44, "onset_of_direct_absorption_at_1_per_μm_eV": 3.41, "onset_above_band_gap_eV": 0.17, "onset_of_direct_absorption_at_10_per_μm_eV": 5.28, "direct_absorption_at_589_nm_per_μm": 0, "efficiency_of_an_ideal_solar_cell_0.5_μm_thick_by_direct_absorption_percent": 0.9}, "ground_state": {"method": "r²SCAN+U", "program": "dft", "energy_above_hull_meV_per_atom": 20, "magnetic_order": "ferromagnetic", "kind_of_order_is_decided_in_this_method": false}, "notes_on_the_results": {"notes": ["Every transition is moved up by 1.60 eV, which makes the least direct gap 3.36 eV, as in HSE06. The band gap in HSE06 is 3.25 eV, and without phonons nothing is absorbed between the two.", "The transition across r²SCAN+U's least direct gap, at the zone-boundary point k = (0, 0, 0.5), is forbidden or nearly so: its Kane energy 2|p|²/m is under 0.01 eV. No transition at that point up to 3.0 eV higher has a mean Kane energy of 1 eV.", "Some polarisation reaches 1 per μm at 3.37 eV, but from 3.70 to 4.83 eV none does, and only at 4.87 eV do they all. The first polarisation lies along b and the last at 38° from a, 90° apart. In between, the strongest absorption falls back to 0.00 per μm, at 3.92 eV.", "Up to 10 eV, the mean ε₂, smoothed by 0.1 eV, has peaks of 0.52 at 5.4 eV, 0.60 at 5.8 eV, 1.7 at 7.7 eV and 2.4 at 8.5 eV.", "A weaker band lies below the main absorption, and the onset at 1 per μm may be either's.", "The remaining notes are on the crystal's structure and ground state.", "The magnetic order is undecided, since the lowest states are too close to rank with confidence.", "The gap depends on the order: in r²SCAN+U and on the same k-points, another state, with opposed spins and no net moment, has a gap that is 0.13 eV wider."]}, "run_times": {"this_property": ["HSE06 single point with band energies (26 atoms, 24 k-points, bands at 5 k-points, spin-polarised): 36 s on 16 vCPUs (AMD EPYC).", "r²SCAN+U single point with independent-particle optics (26 atoms, 144 k-points, 72-point k-mesh for the optics, 172 bands, k·p interpolation between the k-points, spin-polarised): 71 s on 16 vCPUs (Intel Xeon).", "r²SCAN+U single point with independent-particle optics (26 atoms, 144 k-points, 1 k-point for the optics, 46 empty bands, spin-polarised): 30 s on 16 vCPUs (AMD EPYC).", "Together these used 37 vCPU-minutes."]}}